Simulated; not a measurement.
{"conductor": "Al3Hf (D022)", "space_group": "I4/mmm (139)", "shape": "a free-standing (112) film", "atoms_in_the_bare_cut's_repeat": "Al39Hf13", "nominal_thickness_nm_at_r²SCAN's_lattice": 3.05, "series": ["The (112) films of Al3Hf (D022)", "Conductors' bare films of about 3 nm in thickness"], "about": "The ballistic conductance counts the channels that are open along the current, with the atoms at rest. It's the most that this perfect periodic structure could pass, with ideal contacts, and isn't a resistivity: a real line conducts far less once it's longer than a mean free path, and roughness can scatter its surface's states most.", "method": "Plane-wave PAW DFT in VASP, in r²SCAN, PBEsol, RPBE and PBEsol+SOC, at 450 eV, with the datasets Al and Hf_pv, about 15 Å of vacuum and no dipole correction. The structure is r²SCAN's, and in PBEsol and RPBE it's scaled evenly to that method's own bulk volume, without being relaxed again. PBEsol+SOC adds spin–orbit coupling to PBEsol's converged potential, without further self-consistency. The self-consistent run, which gives the work function, has a Gaussian smearing of 0.06 eV, and k-points that span 60 Å or more. In its fixed potential we took the bands and their slopes at 81 k-points in r²SCAN. Our own script then continued each level linearly across its cell of that mesh, found the chemical potential at 300 K, and averaged the number of open channels over the electrons' energies. The bulk's values are calculated likewise, along the same direction. The nominal thickness is that of a layer that holds the conductor's atoms at the bulk's mean volume for an atom. The excess energy is at 0 K, over as much of the bulk crystal as its atoms make. 1 fΩ m² is 10⁻¹⁵ Ω m², and one quantum is 77.5 µS.", "structure_found_by": "It's a flat cut through the crystal. It keeps r²SCAN's bulk lattice along its plane, in the shortest repeat. PBEsol relaxed all its atoms, both as cut and from a shaken start with no symmetry. The shaken one ended no lower, to within 13 meV, so r²SCAN then relaxed the other. Longer repeats and other packings weren't searched, so it needn't be the lowest form, and a real film might reconstruct or break up. r²SCAN's relaxation has 0.1 eV of smearing, and k-points that span 40 Å or more. With those it also tried a start with parallel moments and one with mixed signs. No moment of 0.1 μB stayed that lowers the cell by 3 meV, so the final runs start with no spin.", "tests": "Our sums gave free electrons' exact conductance within 1% in one, two and three dimensions, but they can miscount at a node or a small gap, usually upwards, unless the mesh there is very fine. Several metals' bulk conductances are within about 1% of those that a second code, our DFT code, gave by another method, and CoSi's and CuAl2's within 3%. A finer mesh moved most tested bulks' by at most about 1%. In seven films, of Cu, Ru, Mo, NiAl, MoP, CoSi and NbAs, a cutoff of 600 eV, 5 Å more vacuum, denser k-points or a finer mesh for the bands moved r²SCAN's conductance by at most 1.1%, its excess energy by 0.4% and its work function by 0.03 eV (0.7%). ", "lab_check": "The conductance hasn't been checked against measurements. The work functions missed our check, on 24 clean faces of ten elements, in films of 1.5 nm or more, against Derry, Kern and Worth's recommended values (as arXiv:1902.07811 quotes them). On average r²SCAN's were 0.28 eV (5.9%) off, PBEsol's 0.20 eV (4.2%) and RPBE's 0.41 eV (8.7%), mostly too low, where our mark was 5%. Their changes between faces were 38 to 43% off, against a mark of 35%, though about 89% had the right sign.", "results": {"r²SCAN": {"ballistic_conductance_along": {"[11-1]": {"in_quanta_of_2e2_over_h_per_nm_of_width": 13.0, "per_area_of_the_cross_section_per_fOhm_m2": 0.331, "the_bulk's_per_fOhm_m2": 0.485, "over_the_bulk's": 0.682, "quanta_with_the_chemical_potential_shifted_by_eV": {"-0.2": 15.0, "-0.1": 13.6, "+0.1": 12.9, "+0.2": 11.7}, "conductivity_over_the_bulk's_if_all_states_had_one_lifetime": 0.463}, "[1-10]": {"in_quanta_of_2e2_over_h_per_nm_of_width": 12.0, "per_area_of_the_cross_section_per_fOhm_m2": 0.304, "the_bulk's_per_fOhm_m2": 0.465, "over_the_bulk's": 0.652, "quanta_with_the_chemical_potential_shifted_by_eV": {"-0.2": 12.4, "-0.1": 11.7, "+0.1": 11.9, "+0.2": 10.6}, "conductivity_over_the_bulk's_if_all_states_had_one_lifetime": 0.409}}, "density_of_states_at_the_chemical_potential_per_eV_and_atom_of_the_conductor": 0.336, "the_bulk's_density_of_states": 0.289, "work_function_eV": 4.04, "excess_energy_eV_per_atom": 0.114, "excess_energy_per_nominal_surface_J_m2": 1.64}, "PBEsol": {"lengths_scaled_by": 0.999, "ballistic_conductance_along": {"[11-1]": {"in_quanta_of_2e2_over_h_per_nm_of_width": 13.1, "per_area_of_the_cross_section_per_fOhm_m2": 0.333, "the_bulk's_per_fOhm_m2": 0.485, "over_the_bulk's": 0.687, "quanta_with_the_chemical_potential_shifted_by_eV": {"-0.2": 15.1, "-0.1": 14.1, "+0.1": 12.7, "+0.2": 11.8}, "conductivity_over_the_bulk's_if_all_states_had_one_lifetime": 0.466}, "[1-10]": {"in_quanta_of_2e2_over_h_per_nm_of_width": 11.8, "per_area_of_the_cross_section_per_fOhm_m2": 0.299, "the_bulk's_per_fOhm_m2": 0.462, "over_the_bulk's": 0.647, "quanta_with_the_chemical_potential_shifted_by_eV": {"-0.2": 12.5, "-0.1": 11.9, "+0.1": 11.7, "+0.2": 10.6}, "conductivity_over_the_bulk's_if_all_states_had_one_lifetime": 0.4}}, "density_of_states_at_the_chemical_potential_per_eV_and_atom_of_the_conductor": 0.363, "the_bulk's_density_of_states": 0.31, "work_function_eV": 4.07, "excess_energy_eV_per_atom": 0.118, "excess_energy_per_nominal_surface_J_m2": 1.7}, "RPBE": {"lengths_scaled_by": 1.0134, "ballistic_conductance_along": {"[11-1]": {"in_quanta_of_2e2_over_h_per_nm_of_width": 13.1, "per_area_of_the_cross_section_per_fOhm_m2": 0.327, "the_bulk's_per_fOhm_m2": 0.474, "over_the_bulk's": 0.691, "quanta_with_the_chemical_potential_shifted_by_eV": {"-0.2": 15.1, "-0.1": 14.1, "+0.1": 12.8, "+0.2": 11.5}, "conductivity_over_the_bulk's_if_all_states_had_one_lifetime": 0.472}, "[1-10]": {"in_quanta_of_2e2_over_h_per_nm_of_width": 11.7, "per_area_of_the_cross_section_per_fOhm_m2": 0.294, "the_bulk's_per_fOhm_m2": 0.454, "over_the_bulk's": 0.647, "quanta_with_the_chemical_potential_shifted_by_eV": {"-0.2": 12.7, "-0.1": 12.3, "+0.1": 11.2, "+0.2": 10.7}, "conductivity_over_the_bulk's_if_all_states_had_one_lifetime": 0.389}}, "density_of_states_at_the_chemical_potential_per_eV_and_atom_of_the_conductor": 0.37, "the_bulk's_density_of_states": 0.316, "work_function_eV": 3.9, "excess_energy_eV_per_atom": 0.1, "excess_energy_per_nominal_surface_J_m2": 1.4}, "PBEsol+SOC": {"lengths_scaled_by": 0.999, "ballistic_conductance_along": {"[11-1]": {"in_quanta_of_2e2_over_h_per_nm_of_width": 12.8, "per_area_of_the_cross_section_per_fOhm_m2": 0.326, "the_bulk's_per_fOhm_m2": 0.48, "over_the_bulk's": 0.68, "quanta_with_the_chemical_potential_shifted_by_eV": {"-0.2": 14.6, "-0.1": 13.8, "+0.1": 12.5, "+0.2": 11.6}, "conductivity_over_the_bulk's_if_all_states_had_one_lifetime": 0.453}, "[1-10]": {"in_quanta_of_2e2_over_h_per_nm_of_width": 11.3, "per_area_of_the_cross_section_per_fOhm_m2": 0.288, "the_bulk's_per_fOhm_m2": 0.456, "over_the_bulk's": 0.631, "quanta_with_the_chemical_potential_shifted_by_eV": {"-0.2": 12.0, "-0.1": 11.4, "+0.1": 11.4, "+0.2": 10.2}, "conductivity_over_the_bulk's_if_all_states_had_one_lifetime": 0.398}}, "density_of_states_at_the_chemical_potential_per_eV_and_atom_of_the_conductor": 0.36, "the_bulk's_density_of_states": 0.309}}, "agreement_on_the_conductance_per_area": {"[11-1]": {"range_across_methods_as_percent_of_their_mean": 2, "it_is": "below the bulk's in every method"}, "[1-10]": {"range_across_methods_as_percent_of_their_mean": 5, "it_is": "below the bulk's in every method"}}, "inside_the_film": {"about": "In r²SCAN. The shares of the conductance along [11-1] weigh each state by its projections on the atoms' spheres, which favour d orbitals.", "layers": 13, "spacings_of_the_top_layers_in_the_bulk_and_here_A": [[2.349, 2.327], [2.349, 2.353], [2.349, 2.349]], "percent_of_the_conductance_by_layer_from_the_top": [["Al3Hf", 12.8], ["Al3Hf", 6.5], ["Al3Hf", 6.3], ["Al3Hf", 6.7], ["Al3Hf", 7.1], ["Al3Hf", 7.1], ["Al3Hf", 7.0], ["Al3Hf", 7.1], ["Al3Hf", 7.1], ["Al3Hf", 6.7], ["Al3Hf", 6.3], ["Al3Hf", 6.5], ["Al3Hf", 12.8]]}, "structure_in_r²SCAN": {"repeat_A": [[5.2206, 0.0, 0.0], [0.0, 5.5422, 0.0]], "currents'_directions": {"[11-1]": [1.0, 0.0, 0.0], "[1-10]": [0.0, 1.0, 0.0]}, "atoms_A": [["Al", 0.634, 4.222, 7.546], ["Al", 0.634, 1.32, 7.546], ["Al", 2.958, 2.771, 7.434], ["Hf", 3.26, 0.0, 7.584], ["Al", 2.101, 1.368, 9.877], ["Al", 2.101, 4.175, 9.877], ["Al", 4.738, 0.0, 9.9], ["Hf", 4.686, 2.771, 9.763], ["Al", 3.577, 4.156, 12.207], ["Al", 3.577, 1.386, 12.207], ["Al", 0.938, 2.771, 12.186], ["Hf", 0.969, 0.0, 12.23], ["Al", 5.042, 1.385, 14.56], ["Al", 5.042, 4.158, 14.56], ["Al", 2.429, 0.0, 14.567], ["Hf", 2.429, 2.771, 14.54], ["Al", 1.293, 4.156, 16.902], ["Al", 1.293, 1.386, 16.902], ["Al", 3.893, 2.771, 16.9], ["Hf", 3.905, 0.0, 16.91], ["Al", 2.759, 1.385, 19.253], ["Al", 2.759, 4.157, 19.253], ["Al", 0.146, 0.0, 19.256], ["Hf", 0.147, 2.771, 19.248], ["Al", 4.226, 4.156, 21.6], ["Al", 4.226, 1.386, 21.6], ["Al", 1.616, 2.771, 21.6], ["Hf", 1.616, 0.0, 21.6], ["Al", 0.473, 1.385, 23.947], ["Al", 0.473, 4.157, 23.947], ["Al", 3.086, 0.0, 23.944], ["Hf", 3.085, 2.771, 23.952], ["Al", 1.939, 4.156, 26.298], ["Al", 1.939, 1.386, 26.298], ["Al", 4.559, 2.771, 26.3], ["Hf", 4.548, 0.0, 26.29], ["Al", 3.41, 1.385, 28.64], ["Al", 3.41, 4.158, 28.64], ["Al", 0.803, 0.0, 28.633], ["Hf", 0.802, 2.771, 28.66], ["Al", 4.875, 4.156, 30.993], ["Al", 4.875, 1.386, 30.993], ["Al", 2.294, 2.771, 31.014], ["Hf", 2.262, 0.0, 30.97], ["Al", 1.13, 1.368, 33.323], ["Al", 1.13, 4.175, 33.323], ["Al", 3.715, 0.0, 33.3], ["Hf", 3.766, 2.771, 33.437], ["Al", 2.597, 4.222, 35.654], ["Al", 2.597, 1.32, 35.654], ["Al", 0.274, 2.771, 35.766], ["Hf", -0.028, 0.0, 35.616]]}, "run_times": ["r²SCAN relaxation of a bulk crystal, in VASP, 2 runs (4 atoms): 52 to 136 s each on 16 vCPUs (AMD EPYC).", "r²SCAN bands of a bulk crystal, in VASP (4 atoms): 878 s on 32 vCPUs (AMD EPYC).", "PBEsol relaxation of a bulk crystal, in VASP, 2 runs (4 atoms): 27 to 42 s each on 16 vCPUs (AMD EPYC, Intel Xeon).", "PBEsol bands of a bulk crystal, in VASP (4 atoms): 510 s on 32 vCPUs (AMD EPYC).", "RPBE relaxation of a bulk crystal, in VASP, 2 runs (4 atoms): 23 to 39 s each on 16 vCPUs (AMD EPYC, Intel Xeon).", "RPBE bands of a bulk crystal, in VASP (4 atoms): 536 s on 32 vCPUs (AMD EPYC).", "PBEsol bands with spin–orbit coupling of a bulk crystal, in VASP (4 atoms): 1,892 s on 32 vCPUs (AMD EPYC).", "PBEsol relaxation of a film, in VASP, 2 runs (52 atoms): 1,742 to 4,569 s each on 32 vCPUs (AMD EPYC).", "r²SCAN relaxation of a film, in VASP (52 atoms): 2,689 s on 32 vCPUs (AMD EPYC).", "r²SCAN single point of a film, in VASP, 2 runs (52 atoms): 4,183 to 6,094 s each on 32 vCPUs (AMD EPYC).", "r²SCAN bands of a film, in VASP (52 atoms): 8,804 s on 32 vCPUs (AMD EPYC).", "r²SCAN single point of a bulk crystal, in VASP (4 atoms): 1,009 s on 16 vCPUs (AMD EPYC).", "PBEsol bands of a film, in VASP (52 atoms): 3,266 s on 32 vCPUs (AMD EPYC).", "PBEsol single point of a bulk crystal, in VASP (4 atoms): 222 s on 16 vCPUs (AMD EPYC).", "RPBE bands of a film, in VASP (52 atoms): 4,265 s on 32 vCPUs (AMD EPYC).", "RPBE single point of a bulk crystal, in VASP (4 atoms): 391 s on 16 vCPUs (Intel Xeon).", "PBEsol bands with spin–orbit coupling of a film, in VASP (52 atoms): 10,436 s on 32 vCPUs (Intel Xeon)."]}